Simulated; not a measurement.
{"formula": "Sr2Mg(BO3)2", "space_group": "R-3m", "property": "Bader charges", "method": {"name": "r²SCAN, with Bader's analysis of the density", "program": "our DFT code", "known_error": "In our tests on over 100 crystals, our DFT code's and VASP's mean charges of an element differed by 0.01 e in the median, and by about 0.3 e at most, in perchlorates, where our DFT code's match a calculation with all the electrons."}, "notes": ["A Bader charge is not an oxidation state: in a salt it's usually smaller, and in an alloy it also counts how the atoms share the space.", "Our own script averages the atoms' charges, and gives any maximum of the density on a bond between two like atoms of a non-metal or metalloid to those atoms.", "The remaining notes are on the crystal's structure and ground state.", "The gap in r²SCAN is typically 20 to 30% too narrow, by our tests."], "caution": "The crystal's structure or ground state is in some doubt; see the notes after the results.", "structure": {"cell": {"a": 5.189, "c": 15.957}, "sites": [["Sr", "6c", 0, 0, 0.2207], ["Mg", "3a", 0, 0, 0], ["B", "6c", 0, 0, 0.4145], ["O", "18h", 0.1534, 0.8466, 0.5858]], "relaxed_in": "r²SCAN", "starting_structure": "a calculated one from the Open Quantum Materials Database"}, "values": {"mean_charges_e": {"Sr": 1.64, "Mg": 1.77, "B": 2.39, "O": -1.64}, "mean_basin_volumes_Å3": {"Sr": 15.9, "Mg": 4.5, "B": 1.5, "O": 14.1}}, "ground_state": {"method": "r²SCAN", "program": "our DFT code", "energy_above_hull_meV_per_atom": 14, "magnetic_order": "none"}, "notes_on_the_results": {"notes": ["The remaining notes are on the crystal's structure and ground state.", "The crystal lies 14 meV per atom above another structure of this formula, a measured one (COD 2215221) in space group C2/m."]}, "run_times": {"this_property": ["Our DFT code, r²SCAN single point with Bader charges (11 atoms, 7×7×7 k-mesh): 12 s on 4 vCPUs (AMD EPYC)."]}}